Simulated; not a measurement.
{"formula": "Rb6I2BrCl3", "space_group": "C2/m", "property": "orbital make-up of the electronic states", "method": {"name": "r²SCAN+rVV10, with Löwdin's projections of the states", "program": "our DFT code", "known_error": "In our tests on 61 crystals, our DFT code and VASP agreed within 0.05 eV on a centre and 1 point on a share nine times in ten, but another choice of orbitals often changes a share by 10 to 60% of itself, and typically moves a centre by 0.1 eV, or by 0.3 for an early metal's d and 0.7 for a metal's p."}, "notes": ["Our DFT code projects the states on free atoms' orbitals, made orthogonal by Löwdin's method, and our own script averages over energy, so counts and shares are approximate.", "A shell's centre is the mean energy of the middle 80% of its filled states, over all its element's atoms, and its marks are the means around their 10% and 90% points. Its count includes its share of the bonds, so a formally empty shell has one too.", "Energies are from the valence-band top, and states are counted down to −17 eV. A shell may have gaps between its marks, so its centre is a mean and needn't be a level. Weight in a distant band can pull a mark far out, and the centre too.", "The shares of the highest filled and the lowest empty state are means over any states that are degenerate with them. Those within 0.3 eV can differ, since a flatter band nearby can outweigh that state.", "These states are calculated without spin–orbit coupling, which would split Br 4p, I 5p and Rb 4p.", "The remaining notes are on the crystal's structure and ground state.", "The gap of a halide in r²SCAN+rVV10 is typically 25 to 35% too narrow, by our tests.", "With spin–orbit coupling a gap in r²SCAN+rVV10 is usually too narrow, so it needn't be nearer the real one than the gap without."], "caution": "Some of these results are doubtful; see the notes after them.", "structure": {"cell": {"a": 21.12, "b": 4.835, "c": 9.699, "beta": 103.49}, "sites": [["Rb", "4i", 0.1592, 0, 0.6016], ["Rb", "4i", 0.1688, 0, 0.0646], ["Rb", "4i", 0.4934, 0, 0.253], ["I", "4i", 0.3333, 0, 0.6663], ["Br", "2a", 0, 0, 0], ["Cl", "2c", 0, 0, 0.5], ["Cl", "4i", 0.3325, 0, 0.1641]], "relaxed_in": "r²SCAN+rVV10", "starting_structure": "a calculated one from the Alexandria database"}, "values": {"filled_shells": {"Rb 4p": {"electrons_per_atom": 6.0, "centre_eV": -9.35, "lower_mark_eV": -9.5, "upper_mark_eV": -9.2}, "I 5p": {"electrons_per_atom": 5.7, "centre_eV": -0.44, "lower_mark_eV": -0.8, "upper_mark_eV": -0.2}, "Br 4p": {"electrons_per_atom": 5.8, "centre_eV": -0.9, "lower_mark_eV": -1.1, "upper_mark_eV": -0.6}, "Cl 3p": {"electrons_per_atom": 5.8, "centre_eV": -1.46, "lower_mark_eV": -1.7, "upper_mark_eV": -1.3}}, "shares_within_0.3_eV_of_the_valence_band_top_percent": {"I 5p": 94, "Br 4p": 3, "Cl 3p": 1, "the rest": 2}, "shares_within_0.3_eV_of_the_conduction_band_bottom_percent": {"I 5p": 1, "Cl 3p": 1, "the rest": 98}, "shares_of_the_highest_filled_state_percent": {"I 5p": 97, "Cl 3p": 2, "Br 4p": 1, "the rest": 1}, "shares_of_the_lowest_empty_state_percent": {"the rest": 100}}, "ground_state": {"method": "r²SCAN+rVV10", "program": "our DFT code", "energy_above_hull_meV_per_atom": 17, "magnetic_order": "none"}, "notes_on_the_results": {"notes": ["The highest energy at which Rb 4p holds most of the states is −9.10 eV, and the next band begins 7.30 eV above that.", "The rest of the states lies in shells that aren't named, such as most elements' outer s, or in no orbital, as between the atoms. At the conduction-band bottom it is so large that the named shells are a poor description. Most metals' empty p shells aren't projected on, so their neighbours' counts and shares take in part of that weight."]}, "run_times": {"this_property": ["Our DFT code, r²SCAN+rVV10 single point with density of states (12 atoms, 108 k-points, 864-point k-mesh for the density of states): 2.1 min on 16 vCPUs (Intel Xeon)."]}}